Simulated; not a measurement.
{"formula": "Ba2Cu2O3", "space_group": "C2/m", "property": "lattice thermal conductivity", "of": {"temperature_K": 600}, "method": {"name": "the phonons' Boltzmann equation with three-phonon, four-phonon and isotope scattering, and wave-like tunnelling between branches, on forces from r²SCAN", "program": "The DFT code, phono3py 4.13 and FourPhonon 1.3, with our own scripts for the force constants", "known_error": "In our tests near 300 K, some in PBEsol, crystals that were too anharmonic for this method or had imaginary modes came out at 0.3 to 4 times the measured value."}, "notes": ["The crystal is taken as perfectly ordered, and any mixing of its elements on one kind of site, as in a solid solution, would usually lower the conductivity, and greatly if their masses differ widely.", "An element's sites are numbered in the order in which the structure lists them.", "Wavevectors q are in the reciprocal axes of the conventional cell.", "The remaining notes are on the crystal's structure and ground state.", "r²SCAN binds monovalent Cu in oxides too weakly against divalent Cu and the metal, by about 0.1 eV for each Cu atom in our test against measurement. So it makes Cu₂O unstable against CuO and Cu, though the real one is stable.", "r²SCAN puts Cu's and Ag's filled d levels too high, so such a compound's gap is typically 0.8 to 1.5 eV too narrow, and can close."], "caution": "Some of these results are doubtful; see the notes after them.", "structure": {"cell": {"a": 13.34, "b": 4.073, "c": 5.584, "beta": 103.07}, "sites": [["Ba", "4i", 0.3659, 0, 0.7061], ["Cu", "4i", 0.0839, 0, 0.7866], ["O", "2a", 0, 0, 0], ["O", "4i", 0.17, 0, 0.59]], "relaxed_in": "r²SCAN", "starting_structure": "a calculated one from the Alexandria database"}, "values": {"conductivity_W_per_m_K": null}, "ground_state": {"method": "r²SCAN", "program": "dft", "energy_above_hull_meV_per_atom": 41, "magnetic_order": "none"}, "notes_on_the_results": {"notes": ["The conductivity isn't settled, since in displacements as large as thermal motion's at 600 K the cubic forces are 31.7% of the harmonic ones, and we trust force constants of the lattice at rest only up to 30%. The fitted force constants give no imaginary phonon.", "Its phonons' widths are on average 35.2% of their frequencies, counting none as over 100%, where we trust this perturbation theory only up to 8%. Without four-phonon scattering, whose calculated rates are unsure once they are so high, the mean width would be 12.9%. The solution itself came to 0.81 W/(m K), as a mean over directions. That and the figures below may be far off, and count as no values. In our tests, crystals that were too anharmonic mostly came out at 0.4 to 0.9 times their measured conductivities, but CuI at 4 times. The force constants were fitted to the forces in 206 randomly displaced supercells, with Born charges found by perturbation theory with r²SCAN.", "By direction, the solution came to 0.99 W/(m K) along a, 0.69 along b and 0.88 along c, and its principal values are 0.55, 0.69 and 1.18. The lowest lies 33° from the normal to a and b.", "The heat capacity is 1.88 MJ/(m³ K). In displacements as large as classical thermal motion's, the cubic forces are 32% of the harmonic ones. The strongest bonds set that figure, which says little of a loosely held atom. Over all the modes, most of which carry little heat, the phonons' widths are on average 35.2% of their frequencies, and would be 12.9% without four-phonon scattering. Four-phonon collisions make 37% of the scattering of those that carry the heat.", "Half of the heat is carried by phonons below 36 cm⁻¹, and nine tenths below 106, in a spectrum that reaches 800 and whose widest gap runs from 366 to 640. Half is carried by free paths of over 5.4 nm, in modes that hold 1.1% of the heat capacity. Half is carried by phonons that are faster than 1.9 km/s, and half by those that live longer than 2.7 ps. These medians follow whichever modes still carry the heat, so more scattering can raise them. Those figures are of the mean over directions. In the worst one, half of the heat is carried by modes that hold 0.62% of the heat capacity, and the carriers' velocities have a median component that way of 1.3 km/s, and their lifetimes a median of 2.3 ps. In the best, those are 0.45%, 2.1 km/s and 3.4 ps.", "By frequency, in steps of 50 cm⁻¹ from zero, the shares of the heat are 66, 24, 2, 0, 0, 3 and 3%, with 3% above 350. By branch, counted from the lowest at each wavevector, the first 6 carry 36, 22, 18, 8, 5 and 1%, and the other 15 together 10%.", "These are the 8 modes with the largest shares of the heat on this mesh of 1,650 wavevectors, each with its number of equivalent wavevectors, its frequency, speed and lifetime, and their joint share: branch 3 at q = (0, 0, 1/11), ×2, 21 cm⁻¹, 4.2 km/s, 14 ps, 3.2%; branch 1 at q = (0, 1/15, 0), ×2, 8 cm⁻¹, 1.5 km/s, 94 ps, 2.5%; branch 3 at q = (1/5, 0, −1/11), ×2, 34 cm⁻¹, 4.7 km/s, 7.2 ps, 1.9%; branch 3 at q = (1/5, 0, 0), ×2, 22 cm⁻¹, 4.4 km/s, 8.3 ps, 1.8%; branch 1 at q = (1/5, 1/15, 0), ×4, 15 cm⁻¹, 2.0 km/s, 20 ps, 1.6%; branch 2 at q = (1/5, 1/15, 0), ×4, 17 cm⁻¹, 2.9 km/s, 8.4 ps, 1.5%; branch 1 at q = (1/5, 2/15, 0), ×4, 23 cm⁻¹, 2.9 km/s, 9.8 ps, 1.4%; branch 3 at q = (1/5, 1/15, −1/11), ×4, 36 cm⁻¹, 4.1 km/s, 3.8 ps, 1.3%. The modes nearest Γ also stand for the longer waves that the mesh misses, so their shares, and those of the lowest frequencies, depend on the mesh. The four-phonon rates are sampled at random, so the lifetime and share of a mode that is scattered mostly that way can be far off.", "It would be 72% higher without four-phonon scattering, the same with one isotope of each element, and the same by relaxation times, which treat every collision as resisting the flow. Tunnelling between modes gives 37% of it, or 0.30 W/(m K), which is left out of the shares of the heat above. Our own correction for the longest sound waves, which phono3py's mesh samples poorly, gives 6% of the conductivity. In grains of 100 nm, whose walls scatter every phonon, it is 0.75 W/(m K), or 93% as much. Of the heat in those grains, tunnelling aside, half is carried below 41 cm⁻¹ and nine tenths below 134, and the lowest three branches carry 73%. With the bulk crystal's tunnelling, the conductivity within such a grain is 0.92 W/(m K) along a, 0.63 along b and 0.82 along c. Tunnelling isn't calculated again for the mean values without four-phonon scattering, with one isotope of each element and in grains, but is held at 0.30 W/(m K).", "By the fitted force constants, the lowest optical mode at Γ is 54 cm⁻¹, with 78% of its kinetic energy on Ba and 17% on Cu; and the lowest mode of the waves that double the cell, at q = (1, 0, 1/2), is 19 cm⁻¹, moving the atoms mostly along b, with 67% of its kinetic energy on Ba and 33% on O (22% on O1 and 11% on O2). Under 40 cm⁻¹ the fit can be off by tens of cm⁻¹, and can hide a weak instability.", "At 600 K its phonons are strongly damped. Heat then also shifts their frequencies, which is left out, and can change the value by a third or more.", "A separate calculation of its harmonic spectrum, by frozen waves, found no imaginary mode at its own wavevectors."]}, "run_times": {"this_property": ["Drawing of randomly displaced supercells: 2 s on 4 vCPUs (AMD EPYC).", "r²SCAN single point, 208 runs: from 8 s (21 atoms, 6 k-points) to 33 s (35 atoms, 2×2×2 k-mesh) on 4 vCPUs (AMD EPYC), summing to 58 min.", "r²SCAN single point, 2 runs (35 atoms, 12 k-points): 11 s each on 16 vCPUs (AMD EPYC).", "r²SCAN DFPT permittivity and Born charges with their ground state (7 atoms, 120 k-points, further k-points of its own for the field's response): 13 s on 16 vCPUs (AMD EPYC).", "phono3py and FourPhonon, phonon Boltzmann transport with three-phonon scattering and randomly sampled four-phonon processes, after a fit of force constants to given forces (7 atoms, 1,650 three-phonon q-points): 6.3 min on 16 vCPUs (AMD EPYC).", "Together these used 5.7 vCPU-hours."]}}